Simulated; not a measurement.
{"formula": "NH4PbI3", "space_group": "Pnma", "property": "Bader charges", "method": {"name": "r²SCAN+rVV10, with Bader's analysis of the density", "program": "our DFT code", "known_error": "In our tests on over 100 crystals, our DFT code's and VASP's mean charges of an element differed by 0.01 e in the median, and by about 0.3 e at most, in perchlorates, where our DFT code's match a calculation with all the electrons."}, "notes": ["Sites are numbered by element in the order of the structure's list, and are given only where an element's atoms differ by 0.05 e or more.", "A Bader charge is not an oxidation state: in a salt it's usually smaller, and in an alloy it also counts how the atoms share the space.", "Our own script averages the atoms' charges, and gives any maximum of the density on a bond between two like atoms of a non-metal or metalloid to those atoms.", "The values leave out spin–orbit coupling.", "The remaining notes are on the crystal's structure and ground state.", "Without spin–orbit coupling, the gap in r²SCAN+rVV10 of a halide of Tl or Pb is typically about 10% too narrow.", "With spin–orbit coupling a gap in r²SCAN+rVV10 is usually too narrow, so it needn't be nearer the real one than the gap without."], "caution": "The crystal's structure or ground state is in some doubt; see the notes after the results.", "values": {"mean_charges_e": {"N": -1.14, "H": 0.48, "Pb": 1.0, "I": -0.59}, "charges_of_unlike_sites_e": {"I1": -0.63, "I2": -0.6, "I3": -0.55}, "mean_basin_volumes_Å3": {"N": 16.6, "H": 3.5, "Pb": 26.8, "I": 50.9}}, "structure": {"cell": {"a": 10.471, "b": 4.721, "c": 16.996}, "sites": [["N", "4c", 0.0602, 0.25, 0.1762], ["H", "4c", 0.0332, 0.25, 0.1181], ["H", "4c", -0.0197, 0.25, 0.2111], ["H", "8d", 0.1146, 0.0742, 0.1891], ["Pb", "4c", 0.3344, 0.25, 0.9395], ["I", "4c", 0.2154, 0.25, 0.7715], ["I", "4c", 0.3453, 0.25, 0.507], ["I", "4c", 0.472, 0.25, 0.1139]], "relaxed_in": "r²SCAN+rVV10", "starting_structure": "a measured one from the Crystallography Open Database"}, "ground_state": {"method": "r²SCAN+rVV10", "program": "our DFT code", "energy_above_hull_meV_per_atom": 2, "magnetic_order": "none"}, "notes_on_the_results": {"notes": ["The remaining notes are on the crystal's structure and ground state.", "Learned potentials relaxed some other structures of this formula and put them higher, and DFT didn't calculate them, so one may still be lower.", "The ground state's band edges weren't searched for again with spin–orbit coupling, so its gap with that may be too wide."]}, "run_times": {"this_property": ["Our DFT code, r²SCAN+rVV10 single point with Bader charges (36 atoms, 48 k-points): 20 s on 16 vCPUs (AMD EPYC)."]}}